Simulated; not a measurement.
{"formula": "SrHf(BO3)2", "space_group": "R-3", "property": "electronic permittivity and Born charges", "method": {"name": "HSE06 perturbation theory, with the ions held, on the structure from r²SCAN", "program": "dft", "known_error": "In our tests of HSE06 on 19 crystals without moments, the electronic permittivity was typically 2% from the measured one, and at worst 35% too low."}, "notes": ["The indices and the reflectance, at normal incidence, hold well below the gap and above the vibrations, and the polarisability is by Clausius and Mossotti's relation. A single permittivity is a mean over directions, and the single index and the reflectance follow from the mean electronic permittivity. The principal indices are listed lowest first, and the birefringence is their spread.", "Tensors have x along a and y in the plane of a and b, and a Born tensor is that of the atom at its site's listed position, with a row for each direction of the field.", "The structure's stability wasn't tested in HSE06.", "The values leave out spin–orbit coupling.", "The remaining notes are on the crystal's structure and ground state.", "The gap in r²SCAN is typically 20 to 30% too narrow, by our tests."], "values": {"electronic_permittivity": 3.01, "refractive_index": 1.74, "principal_refractive_indices": [1.652, 1.776, 1.776], "birefringence": 0.124, "reflectance_below_the_gap": 0.072, "electronic_polarisability_Å3_per_formula_unit": 11.6, "electronic_permittivity_tensor": [[3.16, 0, 0], [0, 3.16, 0], [0, 0, 2.73]], "born_charges_e": [{"site": "Sr", "mean": 2.59, "tensor": [[2.48, -0.02, 0], [0.02, 2.48, 0], [0, 0, 2.83]]}, {"site": "Hf", "mean": 5.0, "tensor": [[5.27, -0.39, 0], [0.39, 5.27, 0], [0, 0, 4.45]]}, {"site": "B", "mean": 2.33, "tensor": [[3.15, 0.26, 0], [-0.26, 3.15, 0], [0, 0, 0.7]]}, {"site": "O", "mean": -2.04, "tensor": [[-2.61, -0.72, -0.68], [-0.69, -2.07, -0.08], [-0.52, 0.04, -1.44]]}]}, "structure": {"cell": {"a": 5.033, "c": 16.597}, "sites": [["Sr", "3a", 0, 0, 0], ["Hf", "3b", 0, 0, 0.5], ["B", "6c", 0, 0, 0.2395], ["O", "18f", 0.0361, 0.4272, 0.9075]], "relaxed_in": "r²SCAN", "starting_structure": "a calculated one, made by putting other elements into a structure from the Materials Project or the Crystallography Open Database and relaxing it with the learned potential PET-OMat"}, "ground_state": {"method": "r²SCAN", "program": "dft", "energy_above_hull_meV_per_atom": 0, "magnetic_order": "none"}, "run_times": {"this_property": ["HSE06 single point (10 atoms, 25 k-points): 7 s on 16 vCPUs (AMD EPYC).", "HSE06 DFPT permittivity and Born charges with their ground state (10 atoms, 25 k-points, further k-points of its own for the field's response): 24 s on 16 vCPUs (AMD EPYC).", "Together these used 8.3 vCPU-minutes."]}}